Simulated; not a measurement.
{"formula": "Si", "space_group": "Fd-3m", "property": "sound speeds, the Debye temperature, and rough estimates of the thermal conductivity", "method": {"name": "Christoffel's equation for sound, starting from the crystal as relaxed in SCAN", "program": "VASP 6.6.1", "run_in": "SCAN", "by_quantity": ["Debye temperature, longitudinal speed of sound, transverse speed of sound: SCAN, from the elastic constants"], "in_general": "The elastic constants, from strained cells in the ground state's own method, give the speeds and the Debye temperature. Cahill's model gives the conductivity of a glass, and Slack's formula a rough one for the crystal, with no scattering calculated and the anharmonicity guessed from Poisson's ratio. In our test on 51 measured crystals, with r²SCAN's elastic constants, Slack's was typically off by a factor of 2.6, either way. The ground state's own program gives the stresses. Our own scripts fit the elastic constants to them, and apply the published formulas."}, "structure": {"origin_choice": 2, "cell": {"a": 5.429}, "sites": [["Si", "8a", 0.125, 0.125, 0.125]], "relaxed_in": "SCAN", "starting_structure": "a measured one from the Crystallography Open Database"}, "values": {"longitudinal_sound_speed_of_a_polycrystal_in_km/s": 9.13, "shear_sound_speed_of_a_polycrystal_in_km/s": 5.51, "Debye_mean_of_the_sound_speeds_in_km/s": 6.07, "highest_sound_speed_in_any_direction_in_km/s": 9.56, "lowest_sound_speed_in_any_direction_in_km/s": 4.82, "acoustic_impedance_of_a_polycrystal_in_MRayl": 21.3, "Debye_temperature_from_the_elastic_constants_in_K": 665, "least_lattice_thermal_conductivity_at_300_K_by_Cahill's_model_in_W/(m_K)": 1.17, "lattice_thermal_conductivity_at_300_K_by_Slack's_formula_in_W/(m_K)": 85.5}, "notes_on_the_results": {"notes": ["Sound, from the elastic constants by VASP's SCAN: in a polycrystal 9.13 km/s lengthwise and 5.51 in shear, from a bulk modulus of 100 GPa, a shear modulus of 70.7 GPa and a density of 2.33 g/cm³. Its acoustic impedance is 21.3 MRayl.", "The three waves' speeds in km/s are 8.60, 6.02 and 6.02 along a. Over all directions they range from 4.82 to 9.56.", "Debye temperature: 665 K, from a mean speed of 6.07 km/s, which is over the single crystal's directions and weights the slowest waves most.", "Cahill's model gives 1.17 W/(m K) at 300 K for the conductivity that its lattice would have as a glass, which is roughly the least that it could have.", "Slack's formula gives 86 W/(m K) at 300 K, for 2 atoms in the primitive cell and a Grüneisen parameter of 1.34, which is only guessed from Poisson's ratio, 0.21. No scattering of phonons was calculated."]}, "run_times": {"this_calculation": ["The learned potential PET-OMat, finite-difference Hessian to precondition DFT's relaxation, 2 runs (2 atoms): 7 to 9 s each on 4 vCPUs (AMD EPYC).", "VASP, SCAN relaxation in a fixed cell for the elastic constants, 2 runs (2 atoms, 11×11×11 k-mesh, 3 steps): 60 to 69 s each on 4 vCPUs (Intel Xeon).", "Together these used 9.7 vCPU-minutes."]}}